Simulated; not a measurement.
{"formula": "Nb2W3Mo", "space_group": "Cmmm", "property": "orbital make-up of the electronic states", "method": {"name": "r²SCAN, with Löwdin's projections of the states", "program": "our DFT code", "known_error": "In our tests on 61 crystals, our DFT code and VASP agreed within 0.05 eV on a centre and 1 point on a share nine times in ten, but another choice of orbitals often changes a share by 10 to 60% of itself, and typically moves a centre by 0.1 eV, or by 0.3 for an early metal's d and 0.7 for a metal's p."}, "notes": ["Our DFT code projects the states on free atoms' orbitals, made orthogonal by Löwdin's method, and our own script averages over energy, so counts and shares are approximate.", "A shell's centre is the mean energy of the middle 80% of its filled states, over all its element's atoms, and its marks are the means around their 10% and 90% points. Its count includes its share of the bonds, so a formally empty shell has one too.", "Energies are from the Fermi level, and states are counted down to −17 eV. A shell may have gaps between its marks, so its centre is a mean and needn't be a level. Weight in a distant band can pull a mark far out, and the centre too.", "Densities of states are of both spins, and are converged to about 5%, except beside narrow peaks and in dips. Those at the Fermi level are averaged over about 0.1 eV, so beside a steep edge they take in its tail.", "The rest of the states lies in shells that aren't named, such as most elements' outer s, or in no orbital, as between the atoms. Most metals' empty p shells aren't projected on, so their neighbours' counts and shares take in part of that weight.", "These states are calculated without spin–orbit coupling, which would split W 5d."], "values": {"filled_shells": {"Nb 4d": {"electrons_per_atom": 4.3, "centre_eV": -2.36, "lower_mark_eV": -4.5, "upper_mark_eV": -0.7}, "W 5d": {"electrons_per_atom": 4.9, "centre_eV": -2.36, "lower_mark_eV": -4.3, "upper_mark_eV": -0.8}, "Mo 4d": {"electrons_per_atom": 5.2, "centre_eV": -2.66, "lower_mark_eV": -4.6, "upper_mark_eV": -0.9}}, "states_at_the_fermi_level_per_eV_per_atom": 0.44, "mean_states_per_eV_per_atom_in_ranges_from_the_fermi_level": {"−1.5 to 0 eV": 1.07, "−0.3 to 0 eV": 0.46, "0 to 0.3 eV": 0.42, "0 to 1.5 eV": 0.52}, "shares_at_the_fermi_level_percent": {"W 5d": 44, "Nb 4d": 26, "Mo 4d": 10, "the rest": 20}, "states_at_the_fermi_level_per_eV_per_atom_of_its_element": {"Nb 4d": 0.34, "W 5d": 0.38, "Mo 4d": 0.27}}, "structure": {"cell": {"a": 4.529, "b": 13.583, "c": 6.418}, "sites": [["Nb", "2a", 0, 0, 0], ["Nb", "2d", 0, 0, 0.5], ["Nb", "4i", 0, 0.3331, 0], ["W", "4l", 0, 0.5, 0.2532], ["W", "8n", 0, 0.168, 0.2544], ["Mo", "4j", 0, 0.333, 0.5]], "relaxed_in": "r²SCAN", "starting_structure": "a calculated one from the Alexandria database"}, "ground_state": {"method": "r²SCAN", "program": "our DFT code", "energy_above_hull_meV_per_atom": 35, "magnetic_order": "none"}, "notes_on_the_results": {"notes": ["Within 1.5 eV of the Fermi level the density of states, per eV and atom and averaged over about 0.1 eV, is highest (1.69) at −1.15 eV. It stays above half of that from −2.88 to −0.58 eV, which reaches beyond those 1.5 eV. Within 1.5 eV of the Fermi level it is lowest (0.39) at +0.25 eV."]}, "run_times": {"this_property": ["Our DFT code, r²SCAN single point with density of states (12 atoms, 384 k-points, 2,250-point k-mesh for the density of states): 67 s on 16 vCPUs (Intel Xeon)."]}}